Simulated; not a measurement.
{"formula": "Cs3MgF5", "space_group": "I4/mcm", "property": "electric field gradients and quadrupole couplings", "method": {"name": "r²SCAN", "program": "dft", "known_error": "In our tests on 74 crystals, 83 quadrupole couplings of various elements lay typically 10% from the measured ones, and within 25% four times in five, though small ones can be far off."}, "notes": ["The gradients are for atoms at rest. Vzz is the tensor's principal value of largest size. A coupling is the size of eQVzz/h, for the isotope's tabulated quadrupole moment Q (Stone, IAEA, INDC(NDS)-0833, 2021). A site's number counts its element's sites in the structure's order.", "The remaining notes are on the crystal's structure and ground state.", "The gap of a halide in r²SCAN is typically 25 to 35% too narrow, by our tests."], "values": {"sites": {"Cs1": {"Vzz_1e21_V_per_m2": -3.69, "asymmetry": 0.0, "isotope": "133Cs", "quadrupole_coupling_size_MHz": 0.306, "highest_NQR_line_MHz": 0.066}, "Cs2": {"Vzz_1e21_V_per_m2": -8.23, "asymmetry": 0.34, "isotope": "133Cs", "quadrupole_coupling_size_MHz": 0.682, "highest_NQR_line_MHz": 0.145}, "Mg": {"Vzz_1e21_V_per_m2": -0.48, "asymmetry": 0.0, "Vzz_axis": "along c", "isotope": "25Mg", "quadrupole_coupling_size_MHz": 2.29, "highest_NQR_line_MHz": 0.688}, "F1": {"Vzz_1e21_V_per_m2": 0.98, "asymmetry": 0.0}, "F2": {"Vzz_1e21_V_per_m2": 1.58, "asymmetry": 0.3}}}, "structure": {"cell": {"a": 7.968, "c": 12.624}, "sites": [["Cs", "4a", 0, 0, 0.25], ["Cs", "8h", 0.1789, 0.6789, 0], ["Mg", "4b", 0, 0.5, 0.25], ["F", "4c", 0, 0, 0], ["F", "16l", 0.1318, 0.6318, 0.3385]], "relaxed_in": "r²SCAN", "starting_structure": "a calculated one from the Alexandria database"}, "ground_state": {"method": "r²SCAN", "program": "dft", "energy_above_hull_meV_per_atom": 48, "magnetic_order": "none"}, "run_times": {"this_property": ["r²SCAN single point with electric field gradients (18 atoms, 5×5×5 k-mesh): 19 s on 4 vCPUs (Intel Xeon)."]}}